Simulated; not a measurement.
{"formula": "URuGa5", "space_group": "P4/mmm", "property": "orbital make-up of the electronic states", "method": {"name": "r²SCAN, with Löwdin's projections of the states", "program": "our DFT code", "known_error": "In our tests on 61 crystals, our DFT code and VASP agreed within 0.05 eV on a centre and 1 point on a share nine times in ten, but another choice of orbitals often changes a share by 10 to 60% of itself, and typically moves a centre by 0.1 eV, or by 0.3 for an early metal's d and 0.7 for a metal's p."}, "notes": ["Our DFT code projects the states on free atoms' orbitals, made orthogonal by Löwdin's method, and our own script averages over energy, so counts and shares are approximate.", "A shell's centre is the mean energy of the middle 80% of its filled states, over all its element's atoms, and its marks are the means around their 10% and 90% points. Its count includes its share of the bonds, so a formally empty shell has one too.", "Energies are from the Fermi level, and states are counted down to −12 eV, or −17 for U 6d, Ga 4s and Ga 4p. A shell may have gaps between its marks, so its centre is a mean and needn't be a level. Weight in a distant band can pull a mark far out, and the centre too.", "In reality the 5f states of U are much changed by spin–orbit coupling and by correlation, which are left out, so their figures are only a rough guide.", "Densities of states are of both spins, and are converged to about 5%, except beside narrow peaks and in dips. Those at the Fermi level are averaged over about 0.1 eV, so beside a steep edge they take in its tail.", "The rest of the states lies in shells that aren't named, such as most elements' outer s, or in no orbital, as between the atoms. Most metals' empty p shells aren't projected on, so their neighbours' counts and shares take in part of that weight.", "The d shell of U is wide enough to take in part of the neighbours' states, so its weight in the filled states and at the Fermi level can be too high.", "The remaining notes are on the crystal's structure and ground state.", "A partly filled 5f shell has several states in r²SCAN, and a calculation can end in one that is up to 0.1 eV per atom above the lowest, with another gap and another ranking of the magnetic orders. In our tests, r²SCAN's volumes for metals with moments on uranium ran from 4% too small to 7% too large.", "DFT can miss strong correlation in the 5f bands of uranium, so the real states at the Fermi level may be quite different.", "r²SCAN can give a metal moments that are too large, or that the real one lacks, and can choose the wrong order."], "caution": "The crystal's structure or ground state is in some doubt; see the notes after the results.", "values": {"filled_shells": {"U 6d": {"electrons_per_atom": 3.2, "centre_eV": -3.11, "lower_mark_eV": -7.1, "upper_mark_eV": -0.7}, "U 5f": {"electrons_per_atom": 2.9, "centre_eV": -0.58, "lower_mark_eV": -1.9, "upper_mark_eV": -0.1}, "Ru 4d": {"electrons_per_atom": 7.5, "centre_eV": -2.3, "lower_mark_eV": -4.8, "upper_mark_eV": -0.8}, "Ga 4s": {"electrons_per_atom": 1.0, "centre_eV": -6.18, "lower_mark_eV": -8.9, "upper_mark_eV": -2.8}, "Ga 4p": {"electrons_per_atom": 1.8, "centre_eV": -3.12, "lower_mark_eV": -7.6, "upper_mark_eV": -0.7}}, "states_at_the_fermi_level_per_eV_per_atom": 0.54, "mean_states_per_eV_per_atom_in_ranges_from_the_fermi_level": {"−1.5 to 0 eV": 0.83, "−0.3 to 0 eV": 0.76, "0 to 0.3 eV": 0.42, "0 to 1.5 eV": 0.65}, "shares_at_the_fermi_level_percent": {"U 5f": 46, "Ga 4p": 27, "Ru 4d": 15, "U 6d": 8, "Ga 4s": 3, "the rest": 2}, "states_at_the_fermi_level_per_eV_per_atom_of_its_element": {"U 6d": 0.32, "U 5f": 1.73, "Ru 4d": 0.56, "Ga 4s": 0.019, "Ga 4p": 0.2}}, "structure": {"cell": {"a": 4.315, "c": 6.794}, "sites": [["U", "1a", 0, 0, 0], ["Ru", "1b", 0, 0, 0.5], ["Ga", "1c", 0.5, 0.5, 0], ["Ga", "4i", 0, 0.5, 0.3043]], "relaxed_in": "r²SCAN", "starting_structure": "a calculated one from the Materials Project"}, "ground_state": {"method": "r²SCAN", "program": "our DFT code", "energy_above_hull_meV_per_atom": 0, "magnetic_order": "antiferromagnetic"}, "notes_on_the_results": {"notes": ["Within 1.5 eV of the Fermi level the density of states, per eV and atom and averaged over about 0.1 eV, is highest (1.50) at +1.40 eV. Within 1.5 eV of the Fermi level it is lowest (0.30) at +0.30 eV.", "The remaining notes are on the crystal's structure and ground state.", "The ground state's moments on uranium are the spins alone, without the orbital moments that spin–orbit coupling brings. The real moments on uranium, and their order, may be quite different, and in many such metals they vanish."]}, "run_times": {"this_property": ["Our DFT code, r²SCAN single point with density of states (14 atoms, 6×6×6 k-mesh, 1,210-point k-mesh for the density of states, spin-polarised): 75 s on 16 vCPUs (AMD EPYC)."]}}